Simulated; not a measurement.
{"formula": "Ni2PdCuN", "space_group": "P4/mmm", "property": "magnetic ground state among collinear orders", "method": {"name": "r²SCAN", "program": "dft", "known_error": "On metals of V to Ni other than oxides and halides in our tests, it told rightly whether a magnet has a net moment or is an antiferromagnet in 82 of 96, made strong magnets' net moments 14% too large on average, and gave moments to 13 of 22 that have no magnetic order. Its competing phases and elements may have used any of our builds. Put on one zero, their energies agreed within 0.13 meV per atom in nine of ten, but about one magnetic run in fifty ended in another state."}, "notes": ["The moments are spins alone, and a site's is that within a sphere whose radius is about 0.4 of its atom's shortest bond.", "Moments that are too large can reverse the polarisation's sign, as they do in iron.", "In our tests r²SCAN made most magnetic metals' net moments too large, a few by over half. A weak moment can be several times too large, and even a large one may not be real."], "caution": "Some of these results are doubtful; see the notes after them.", "values": {"magnetic_order": "ferromagnetic", "kind_of_order_is_decided_in_this_method": true, "net_moment_μB_per_formula_unit": 0.99, "magnetisation_T": 0.21, "site_moments_μB": {"Ni": 0.4, "Pd": 0.16, "N": 0.04}, "spin_polarisation_at_fermi_level_percent": -50, "list_of_orders": [{"order": "parallel spins", "energy_meV_per_magnetic_atom": 0}, {"order": "spins opposed in all of the Ni–Ni pairs at 2.64 Å and none of the bridged Ni–Ni pairs at 3.74 Å (0.3 μB on Ni and no moment on Pd)", "energy_meV_per_magnetic_atom": 6.1}, {"order": "spins opposed in all of the bridged Ni–Ni pairs at 3.74 Å (0.2 μB on only half of the Ni and no moment on Pd)", "energy_meV_per_magnetic_atom": 7.7}]}, "structure": {"cell": {"a": 3.735, "c": 3.899}, "sites": [["Ni", "2e", 0, 0.5, 0.5], ["Pd", "1a", 0, 0, 0], ["Cu", "1c", 0.5, 0.5, 0], ["N", "1d", 0.5, 0.5, 0.5]], "relaxed_in": "r²SCAN", "starting_structure": "a calculated one from the Alexandria database"}, "ground_state": {"method": "r²SCAN", "program": "dft", "energy_above_hull_meV_per_atom": 51}, "notes_on_the_results": {"notes": ["By their coarse meshes of k-points, the list's energies can be several meV off.", "The polarisation is averaged over about 0.1 eV, and is negative since it favours the minority spin.", "The pairs that N bridges at over 140° are Ni–N–Ni at 3.74 Å (180°). DFT often gives a metal weak moments that the real one lacks, so this one's may not be real.", "This is the lowest state found from ten collinear starts. The list's distances and energies, per Ni, are from rougher runs with fewer k-points, on the structure relaxed from parallel spins. With the two compared states relaxed and with the full k-points, the best other state (spins opposed in half of the Ni–Ni pairs at 2.64 Å and half of bridged Ni–Ni at 3.74 Å) lies 4.4 meV per Ni higher. The list leaves out the state without moments, which lies at +8.8."]}}